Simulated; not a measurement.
{"formula": "Zr3SiC", "space_group": "Cmcm", "property": "pair of antisites", "of": {"defect": "Si and Zr on each other's sites", "charge": 0}, "method": {"name": "r²SCAN supercell, relaxed in a fixed cell", "program": "dft", "known_error": "It wasn't checked against measurement; in our tests larger cells changed it by up to 0.52 eV, and may change it by more where the two atoms aren't neighbours or leave their sites."}, "notes": ["Two nearby atoms of unlike elements, from among Si and Zr, were exchanged in a supercell of 60 atoms that repeats every 10.5 Å, and all atoms were relaxed in the fixed cell.", "An element's sites are numbered in the order in which the structure lists them."], "values": {"energy_to_exchange_two_nearby_atoms_eV": 5.01}, "structure": {"cell": {"a": 3.491, "b": 11.212, "c": 8.821}, "sites": [["Zr", "4c", 0, 0.0583, 0.25], ["Zr", "8f", 0, 0.3689, 0.0512], ["Si", "4c", 0, 0.7489, 0.25], ["C", "4a", 0, 0, 0]], "relaxed_in": "r²SCAN", "starting_structure": "a calculated one from the Alexandria database"}, "ground_state": {"method": "r²SCAN", "program": "dft", "energy_above_hull_meV_per_atom": 29, "magnetic_order": "none"}, "notes_on_the_results": {"notes": ["The cheapest pair is Si–Zr2 (2.82 Å), whose exchange takes 5.01 eV.", "The mean distance to the atoms that were nearest to each site goes from 2.84 to 3.17 Å with Zr on Si's site (7 Zr and 1 Si, which end at 2.56 to 3.92 Å) and from 2.33 to 2.43 Å with Si on Zr2's site (2 C, which end at 1.87 to 2.99 Å). Those atoms are each site's nearest before the swap, and needn't be so afterwards. The distances that shorten by 0.4 Å or more, to under 3.6 Å, are 1 Zr–Zr from 3.47 to 3.05 Å, 1 Si–Zr from 3.28 to 2.66 Å, 1 Si–Zr from 3.31 to 2.81 Å, 2 Si–Zr from 3.49 to 2.85 Å, 1 C–Si from 2.33 to 1.87 Å and 1 C–Zr from 3.58 to 2.67 Å. In all, 1 Si and 1 Zr move by 0.9 to 1.1 Å.", "A learned potential (PET-OMat) gave DFT its first guesses, and found no other low minimum by pushing the atoms around this pair, leaving aside any in which it goes back. Also relaxed: Si–Zr1 (2.76 Å), 0.01 eV higher. A further pair was relaxed only with that potential, which puts Si–Zr2 (2.97 Å) higher, though it can misrank them."]}, "run_times": {"this_property": ["The learned potential PET-OMat, relaxations of a supercell with an antisite pair (60 atoms, 3 defect positions): 36 s on 16 vCPUs (AMD EPYC).", "r²SCAN relaxation in a fixed cell, 3 runs (60 atoms, 16 k-points): from 48 s (4 steps) to 59 s (6 steps) on 16 vCPUs (AMD EPYC), summing to 2.8 min.", "r²SCAN single point, 7 runs: from 10 s (10 atoms, 864 k-points) to 3.1 min (60 atoms, 144 k-points) on 16 vCPUs (AMD EPYC), summing to 13 min.", "r²SCAN single point (10 atoms, 96 k-points): 9 s on 4 vCPUs (AMD EPYC).", "Together these used 4.3 vCPU-hours.", "Its runs, timed or not, include those on the perfect crystal."]}}